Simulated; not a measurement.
{"formula": "HgCdS2", "space_group": "Pna2_1", "property": "point defect", "of": {"defect": "Hg vacancy"}, "method": {"name": "HSE06 supercell at one k-point, with the atoms held where r²SCAN+rVV10 left them after a search in PBEsol, and corrected for its size", "program": "VASP 6.6.1, with our DFT code for the band gap and the permittivities, and pydefect 0.10.1 for the correction"}, "notes": ["Charges from +4 to −2 were calculated, in a supercell of 48 atoms whose images lie 9.9 Å apart. There, at one mean-value k-point, away from Γ, VASP relaxed 54 defect structures with PBEsol, and then, with r²SCAN+rVV10, the best at each charge that the defect held. A relaxation stops, often at its first step in the second functional, once it is predicted to gain under 4 meV more in the first or 8 meV in the second, and that gain is counted. One that runs out of steps may have up to 50 meV left. The size correction (after Kumagai and Oba) uses a static permittivity of 12.5 to 13.8 by axis.", "Only the nearest neighbours are listed, so longer bonds may be left out.", "The remaining notes are on the crystal's structure and ground state.", "Without spin–orbit coupling, a narrow gap in r²SCAN+rVV10 of a compound of Sb, Te, Hg or Tl can be too wide as well as too narrow."], "caution": "Some of these results are doubtful; see the notes after them.", "structure": {"cell": {"a": 7.2, "b": 8.304, "c": 6.777}, "sites": [["Hg", "4a", 0.0834, 0.1245, 0], ["Cd", "4a", 0.0838, 0.6245, 0.0002], ["S", "4a", 0.0821, 0.6237, 0.6261], ["S", "4a", 0.0844, 0.1269, 0.6224]], "relaxed_in": "r²SCAN+rVV10", "starting_structure": "a calculated one from the Alexandria database"}, "values": {"host_band_gap_eV": 1.32, "stable_charges": [4, 2, 0, -2], "transition_levels": [{"charges": "+4/+2", "above_valence_band_eV": null, "below_conduction_band_eV": null}, {"charges": "+2/0", "above_valence_band_eV": 0.75, "below_conduction_band_eV": 0.57}, {"charges": "0/-2", "above_valence_band_eV": null, "below_conduction_band_eV": null}]}, "ground_state": {"method": "r²SCAN+rVV10", "program": "our DFT code", "energy_above_hull_meV_per_atom": 25, "magnetic_order": "none"}, "notes_on_the_results": {"notes": ["VASP then ran HSE06 on eight of the defect's structures and on the perfect cell, with the atoms held. Those are the states that were stable in r²SCAN or might become so, and the hybrid hasn't tested any other charge. The valence-band top is the perfect cell's highest level, moved by r²SCAN's step from its k-point to the true top, and the gap of 1.3 eV is HSE06's by our DFT code. These values leave out spin–orbit coupling, which narrows the ground state's gap by 0.03 eV.", "A hybrid can put a charge's structures and spins in another order than r²SCAN+rVV10 does, and tends to favour bonds between anions. So any other one that r²SCAN+rVV10 had relaxed was to be repeated too, if by r²SCAN+rVV10's differences of energy it would come within 0.2 eV of being stable in HSE06, or within 0.8 eV where it has more such bonds than r²SCAN+rVV10's choice. That added one run, at a charge of +2, but that changes none of the stable states.", "As the Fermi level rises through the gap, the defect's charge goes from +4 to +2, then 0, then −2. (+2/0) lies 0.75 eV above the valence-band top and 0.57 eV below the conduction-band bottom.", "At a charge of −2, its 4 nearest S (at first 2.55 Å away) move about 0.25 Å inwards. At a charge of 0, one S atom nearby moves 1.1 Å towards the site, and then has 1 S at 2.10 Å, while one other S atom moves 1.0 Å towards the site. At a charge of +2, one S atom nearby moves 2.3 Å, into the empty site, and then has 2 S at 2.09 Å. At a charge of +4, one S atom nearby moves 2.5 Å, into the empty site, and then has 2 S at 1.98 to 2.12 Å, while one other S atom moves 2.1 Å towards the site, and 4 atoms have between them formed 3 S–S bonds of 1.98 to 2.12 Å.", "At a charge of 0 or above, the vacancy's holes can bond the anions around it in many ways. So further starting structures brought those anions together, or moved one towards the empty site. The most promising new structures, if any, were also relaxed in r²SCAN+rVV10, and count where it finds them clearly lower. A still lower one isn't ruled out. That near the valence-band top, and at so high a charge, (+4/+2) may not lie in the gap at all, given the error of the correction for the cell's size.", "Separate calculations, on this crystal or similar ones, suggest that, at a charge of +4, +3, +2 or 0, the vacancy may have a lower structure than this search found. So the values that this is estimated to change most aren't given, and others may be off by some tenths of an eV. The other values and notes are for the structures that were found, which may persist behind a barrier that wasn't calculated."], "on_the_method": {"known_error": "This sort of defect wasn't checked systematically, but donors' levels deeper than 0.1 eV were 0.3 eV from measured ones on average, and anion vacancies' 0.5 eV."}}, "run_times": {"this_property": ["Our DFT code, r²SCAN single point, 2 runs (16 atoms): 27 s (36 k-points) and 38 s (96 k-points) on 4 vCPUs (AMD EPYC).", "Our DFT code, r²SCAN single point with band energies (16 atoms, 72 k-points, bands at 93 k-points): 34 s on 16 vCPUs (AMD EPYC).", "Our DFT code, r²SCAN single point with band energies (16 atoms, 72 k-points, bands at 4 k-points): 43 s on 4 vCPUs (AMD EPYC).", "Our DFT code, HSE06 single point (16 atoms, 54 k-points): 2.0 min on 32 vCPUs (AMD EPYC).", "Our DFT code, r²SCAN single point with band energies (16 atoms, 54 k-points, bands at 4 k-points): 18 s on 4 vCPUs (AMD EPYC).", "Our DFT code, r²SCAN DFPT Γ-point phonons, permittivity and Born charges with their ground state (16 atoms, 96 k-points, further k-points of its own for the field's response): 5.4 min on 16 vCPUs (AMD EPYC).", "pydefect, finite-size charge corrections, 66 runs: 2 to 5 s each on 4 vCPUs (AMD EPYC), summing to 3.1 min.", "Its runs, timed or not, include those on the perfect crystal, and the semilocal search for the defect's structures."]}}